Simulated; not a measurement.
{"formula": "Nb5Cr4Mn", "space_group": "P4/mmm", "property": "magnetocrystalline anisotropy and orbital moments", "method": {"name": "r²SCAN with spin–orbit coupling, in the projected form, by second variation, summed by tetrahedra", "program": "dft", "known_error": "On 20 ferromagnetic metals in our tests, given their measured structures and orders, it had the measured easy direction for 16 and the anisotropy constant within a factor of two for 10, but another order can reverse its sign. r²SCAN has no unique form for spins that can tilt. On 60 random magnets with small cells, in the DFT code but with smearing, older PAW data and coarser k-meshes, the spin–orbit part in its multicollinear form, which we trust less, differed from the projected form's by a median of 21%, and had the other sign for 6. In the projected form, second variation came within 10% of self-consistent runs for 56 of the 58 of those that had both."}, "notes": ["The anisotropy field is 2K/M, the magnetic hardness is √(K/μ₀M²), and the bound on the energy product is for a coercivity as large as that field.", "The anisotropy is for 0 K, and includes the dipolar energy. We haven't tested the orbital moments against measurements.", "An element's sites are numbered as they come in the structure.", "The remaining notes are on the crystal's structure and ground state.", "r²SCAN puts the magnetic metals Cr, Fe and Co too low in energy beside many of their compounds, so one that has been made can seem unstable, most of all where that element is among its competing phases.", "r²SCAN can give a metal moments that are too large, or that the real one lacks, and can choose the wrong order."], "caution": "The crystal's structure or ground state is in some doubt; see the notes after the results.", "structure": {"cell": {"a": 3.09, "c": 15.498}, "sites": [["Nb", "1a", 0, 0, 0], ["Nb", "2g", 0, 0, 0.2014], ["Nb", "2g", 0, 0, 0.402], ["Cr", "2h", 0.5, 0.5, 0.1005], ["Cr", "2h", 0.5, 0.5, 0.3016], ["Mn", "1d", 0.5, 0.5, 0.5]], "relaxed_in": "r²SCAN", "starting_structure": "a guess, made by putting other elements into a known structure and scaling its cell"}, "values": {"anisotropy_constant_MJ_per_m3": 0.18, "anisotropy_energy_meV_per_magnetic_atom": 0.041, "easy_axis": "c", "direction_is_clear_of_the_k_point_error": true, "anisotropy_field_T": 1.9, "magnetic_hardness_parameter": 2.03, "bound_on_the_energy_product_kJ_per_m3": 11, "spin_magnetisation_T": 0.23, "orbital_moments_μB": {"spins along c": {"Nb1": -0.011, "Nb2": -0.012, "Nb3": -0.008, "Cr1": -0.014, "Cr2": -0.01, "Mn": 0.008}, "spins along a": {"Nb1": -0.012, "Nb2": -0.012, "Nb3": -0.009, "Cr1": -0.013, "Cr2": -0.008, "Mn": 0.009}}}, "ground_state": {"method": "r²SCAN", "program": "dft", "energy_above_hull_meV_per_atom": 143, "magnetic_order": "ferromagnetic", "kind_of_order_is_decided_in_this_method": false}, "notes_on_the_results": {"notes": ["Spin–orbit coupling is added to the collinear state by second variation. In r²SCAN the spin moments within atomic spheres are Nb1 −0.39, Nb2 −0.38, Nb3 −0.29, Cr1 1.22, Cr2 1.10, Mn 0.45 μB. The magnetic atoms are taken to be those of Cr1 and Cr2.", "The easy axis is c. Spins at right angles to it, along a, cost 0.041 meV per magnetic atom more, so K = 0.177 MJ/m³, to within about 0.054 from the k-points and how they are summed.", "In meV per magnetic atom, the energy along a less that along c is made of +0.0284 from spin–orbit coupling in second variation with smearing, +0.0138 from removing the smearing and −0.0014 from the dipolar fields between the atoms (without a sample's shape). Half the change in each element's spin–orbit energy is Nb +0.0260, Cr +0.0012, Mn +0.0010. That splits what two elements cause together equally between them, and would add up to the first part if second order were exact.", "Orbital moments are means over a site's atoms, projected on orthogonalised (Löwdin) atomic orbitals, in second variation, and positive where parallel to the atom's spin.", "The dipolar part is summed over the spin density of the run without spin–orbit coupling. It leaves out each atom's field on itself, taking an atom to be all the points that lie nearest to it.", "In its projected form, r²SCAN sees the spin density only along the direction that is being tested, so a tilt of the spins away from that direction has no exchange field.", "The finest k-mesh has 7,776 points. The directions' energies are summed on it by tetrahedra, which have no smearing but converge more slowly with the k-mesh. The density, the spin and orbital moments and the elements' shares have a Gaussian smearing of 0.1 eV. The PAW data and the cutoff, of 528 eV, are the defaults of the DFT code.", "The remaining notes are on the crystal's structure and ground state.", "The magnetic order is undecided, since the lowest states are too close to rank with confidence."]}, "run_times": {"this_property": ["r²SCAN single point (10 atoms, 288 k-points, spin-polarised): 25 s on 4 vCPUs (Intel Xeon).", "NumPy and SciPy, dipolar sum over the spin density: 6 s on 4 vCPUs (Intel Xeon).", "r²SCAN single point with force-theorem magnetic anisotropy, continued from the converged state, 2 runs (10 atoms, 288 k-points, spin-polarised): 4.4 min (2,304-point k-mesh for the non-self-consistent bands) and 9.4 min (7,776-point k-mesh for the non-self-consistent bands) on 4 vCPUs (Intel Xeon).", "Together these used 57 vCPU-minutes."]}}